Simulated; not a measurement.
{"formula": "Pr12Pt7In", "space_group": "I4/mcm", "property": "orbital make-up of the electronic states", "method": {"name": "r²SCAN, with Löwdin's projections of the states", "program": "our DFT code", "known_error": "In our tests on 61 crystals, our DFT code and VASP agreed within 0.05 eV on a centre and 1 point on a share nine times in ten, but another choice of orbitals often changes a share by 10 to 60% of itself, and typically moves a centre by 0.1 eV, or by 0.3 for an early metal's d and 0.7 for a metal's p."}, "notes": ["Our DFT code projects the states on free atoms' orbitals, made orthogonal by Löwdin's method, and our own script averages over energy, so counts and shares are approximate.", "A shell's centre is the mean energy of the middle 80% of its filled states, over all its element's atoms, and its marks are the means around their 10% and 90% points. Its count includes its share of the bonds, so a formally empty shell has one too.", "Energies are from the Fermi level, and states are counted down to −12 eV, or −17 for Pr 5d, In 5s and In 5p. A shell may have gaps between its marks, so its centre is a mean and needn't be a level. Weight in a distant band can pull a mark far out, and the centre too.", "Densities of states are of both spins, and are converged to about 5%, except beside narrow peaks and in dips. Those at the Fermi level are averaged over about 0.1 eV, so beside a steep edge they take in its tail.", "The rest of the states lies in shells that aren't named, such as most elements' outer s, or in no orbital, as between the atoms. Most metals' empty p shells aren't projected on, so their neighbours' counts and shares take in part of that weight.", "The d shell of Pr is wide enough to take in part of the neighbours' states, so its weight in the filled states and at the Fermi level can be too high.", "These states are calculated without spin–orbit coupling, which would split In 5p and Pt 5d.", "The remaining notes are on the crystal's structure and ground state.", "Pr is calculated as trivalent, with its 4f electrons held in the core, so their moment and levels are left out. Its PAW file is pslibrary's, regenerated with an added f projector that was set by agreement with VASP.", "The ground state's values with spin–orbit coupling are our DFT code's without it, plus the changes that VASP finds in r²SCAN, since our DFT code can't add it with our PAW files that hold 4f electrons in the core."], "structure": {"cell": {"a": 12.212, "c": 14.598}, "sites": [["Pr", "8g", 0, 0.5, 0.1356], ["Pr", "8h", 0.1756, 0.6756, 0], ["Pr", "32m", 0.0732, 0.2079, 0.1431], ["Pt", "4a", 0, 0, 0.25], ["Pt", "8h", 0.3739, 0.8739, 0], ["Pt", "16l", 0.175, 0.675, 0.195], ["In", "4c", 0, 0, 0]], "relaxed_in": "r²SCAN", "starting_structure": "a calculated one from the Materials Project"}, "values": {"filled_shells": {"Pr 5d": {"electrons_per_atom": 2.2, "centre_eV": -2.07, "lower_mark_eV": -4.3, "upper_mark_eV": -0.2}, "Pt 5d": {"electrons_per_atom": 8.9, "centre_eV": -3.44, "lower_mark_eV": -4.1, "upper_mark_eV": -2.6}, "In 5s": {"electrons_per_atom": 1.3, "centre_eV": -5.46, "lower_mark_eV": -6.1, "upper_mark_eV": -3.1}, "In 5p": {"electrons_per_atom": 2.2, "centre_eV": -1.45, "lower_mark_eV": -3.4, "upper_mark_eV": -0.4}}, "states_at_the_fermi_level_per_eV_per_atom": 0.74, "mean_states_per_eV_per_atom_in_ranges_from_the_fermi_level": {"−1.5 to 0 eV": 0.64, "−0.3 to 0 eV": 0.89, "0 to 0.3 eV": 0.84, "0 to 1.5 eV": 0.98}, "shares_at_the_fermi_level_percent": {"Pr 5d": 74, "Pt 5d": 6, "In 5p": 4, "the rest": 16}, "states_at_the_fermi_level_per_eV_per_atom_of_its_element": {"Pr 5d": 0.91, "Pt 5d": 0.12, "In 5s": 0.025, "In 5p": 0.52}}, "ground_state": {"method": "r²SCAN", "program": "our DFT code", "energy_above_hull_meV_per_atom": 0, "magnetic_order_without_4f_moments": "none"}, "notes_on_the_results": {"notes": ["Within 1.5 eV of the Fermi level the density of states, per eV and atom and averaged over about 0.1 eV, is highest (1.36) at +1.10 eV. Within 1.5 eV of the Fermi level it is lowest (0.35) at −1.40 eV."]}, "run_times": {"this_property": ["Our DFT code, r²SCAN single point with density of states (40 atoms, 4×4×4 k-mesh, 8×8×8 k-mesh for the density of states): 5.6 min on 16 vCPUs (AMD EPYC)."]}}